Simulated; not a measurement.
{"series": "Ru(C6H6)(tmm)* → Ru(cyclo[CCHCHCHCHCH])(tmm)* + H* (tmm is trimethylenemethane, C4H6) (C6H6 is benzene, C6H6) on Ru(0001)", "what_changes": "the layer that covers the face", "about": "These values are gathered from the members' own records, and the series may have further members that aren't given here. A pair of members is compared in the methods that have both. The methods disagree on it if two put it in opposite orders, each by more than any stated margin, and it's otherwise too close to tell if one is within that margin. Signs are counted likewise. A percentage is null where the mean size is within the margin. Agreement between methods doesn't show that they're right.", "quantities": [{"quantity": "the top above the free molecule, in eV", "methods_and_checks": ["Plane-wave PAW DFT. rev-vdW-DF2 made the structures and vibrations, from starts that learned potentials proposed, and r²SCAN+rVV10, optB88-vdW and RPBE are single points on those structures. optB88-vdW is close kin to rev-vdW-DF2, so their agreement shows little. RPBE has no dispersion, so it binds large fragments too weakly, to the slab and to each other. A star marks what is adsorbed. Energies are electronic, with no zero-point energy unless they say so. PET-MAD ran with D3 dispersion. A covered cell keeps its whole layer, and no barrier to getting through that is counted. Against 15 barriers of small molecules on Ru, Rh, Ir and NiAl, derived from measurements (three are those of functionals that match molecular beams, one of them RPBE), the mean absolute error was 0.41 eV (46% of the mean size) in rev-vdW-DF2, 0.50 (55%) in r²SCAN+rVV10, 0.35 (39%) in optB88-vdW and 0.16 (18%) in RPBE. On average rev-vdW-DF2 put the 7 from the gas 0.56 eV (77%) too low, the 5 splittings on the surface 0.29 eV (31%) too low and the 3 recombinations 0.28 eV (22%) too high. In rev-vdW-DF2, 29 differences between them of over 0.2 eV (0.87 on average) were 58% off, and 86% had the right sign. So rev-vdW-DF2 missed our pass mark (0.2 eV and 25%, with differences under 50% off and 85% right in sign). RPBE met it. Trends between faces are barely tested. No measured case had a halogen, a precursor or a large ligand, or was on Mo or a silicide. That check is of clean faces. Among spectators only two values were checked, water's binding among O on Ru and CO's barrier to burning among O on Rh (with 0.44 of a layer, against the measured 0.5), and the mean absolute error was 0.18 eV (20% of the mean size) in rev-vdW-DF2, 0.33 (37%) in r²SCAN+rVV10, 0.18 (21%) in optB88-vdW and 0.27 (30%) in RPBE. These are too few for a pass."], "members": [{"member": "none", "rev-vdW-DF2": -1.04, "r²SCAN+rVV10": -1.4, "optB88-vdW": -0.86, "RPBE": 0.94}, {"member": "tmm*, 5 in the cell, or 3.1 a nm² (tmm is trimethylenemethane, C4H6)", "note": "Its own record lists doubts.", "rev-vdW-DF2": 1.27, "r²SCAN+rVV10": 0.97, "optB88-vdW": 1.3, "RPBE": 3.86}, {"member": "CO*, 12 in the cell, or 7.5 a nm²", "note": "Its own record lists doubts.", "rev-vdW-DF2": -1.0, "r²SCAN+rVV10": -1.28, "optB88-vdW": -0.81, "RPBE": 1.95}, {"member": "NH*, 12 in the cell, or 7.5 a nm²", "note": "Its own record lists doubts. ", "rev-vdW-DF2": -0.24, "r²SCAN+rVV10": -0.62, "optB88-vdW": -0.19, "RPBE": 1.71}, {"member": "H*, 16 in the cell, or 10.1 a nm²", "note": "Its own record lists doubts.", "rev-vdW-DF2": -0.76, "r²SCAN+rVV10": -1.07, "optB88-vdW": -0.68, "RPBE": 1.0}, {"member": "O*, 16 in the cell, or 10.1 a nm²", "note": "Its own record lists doubts.", "rev-vdW-DF2": -0.11, "r²SCAN+rVV10": -0.38, "optB88-vdW": -0.2, "RPBE": 1.66}], "agreement": {"margin": 0.05, "all methods but RPBE": {"on_each_member's_sign": {"agree": 6, "disagree": 0}, "on_each_pair's_order": {"agree": 13, "disagree": 0, "too_close_to_tell": 2}}, "all methods": {"on_each_member's_sign": {"agree": 1, "disagree": 5}, "on_each_pair's_order": {"agree": 10, "disagree": 3, "too_close_to_tell": 2}}, "r²SCAN+rVV10 against rev-vdW-DF2": {"on_each_member's_sign": {"agree": 6, "disagree": 0}, "on_each_pair's_order": {"agree": 14, "disagree": 0, "too_close_to_tell": 1}, "mean_difference": -0.317, "mean_absolute_difference_as_percent_of_the_mean_size": 43.0, "mean_absolute_difference_in_changes_between_members_as_percent_of_their_mean_size": 5.4}, "optB88-vdW against rev-vdW-DF2": {"on_each_member's_sign": {"agree": 6, "disagree": 0}, "on_each_pair's_order": {"agree": 13, "disagree": 0, "too_close_to_tell": 2}, "mean_difference": 0.0733, "mean_absolute_difference_as_percent_of_the_mean_size": 14.0, "mean_absolute_difference_in_changes_between_members_as_percent_of_their_mean_size": 12.8}, "RPBE against rev-vdW-DF2": {"on_each_member's_sign": {"agree": 1, "disagree": 5}, "on_each_pair's_order": {"agree": 10, "disagree": 3, "too_close_to_tell": 2}, "mean_difference": 2.17, "mean_absolute_difference_as_percent_of_the_mean_size": 294.1, "mean_absolute_difference_in_changes_between_members_as_percent_of_their_mean_size": 57.3}}}]}